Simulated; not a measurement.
{"formula": "KLiPu2Cl8", "space_group": "P2/m", "property": "electric field gradients and quadrupole couplings", "method": {"name": "r²SCAN+U (U = 1 eV on Pu)", "program": "dft", "known_error": "In our tests on 74 crystals, none a known magnet or with a U, 83 quadrupole couplings lay typically 10% from the measured ones, but small ones can be far off, and in four salts with nearly degenerate d orbitals Fe's Mössbauer splittings were mostly 1.6 to 3 times too large."}, "notes": ["The gradients are for atoms at rest. Vzz is the tensor's principal value of largest size. A coupling is the size of eQVzz/h, for the isotope's tabulated quadrupole moment Q (Stone, IAEA, INDC(NDS)-0833, 2021). A site's number counts its element's sites in the structure's order.", "Spin–orbit coupling is left out, which can move the gradients at and beside Pu. In our tests it moved some heavy elements' by next to nothing, and Bi's in Bi₂Se₃ by over half.", "The gradients are those of the magnetic state, whose order, uneven filling of the orbitals or slight distortion can give a site a gradient or an asymmetry that the structure's symmetry forbids. Where it makes a site's atoms differ, the largest is given. An NQR line leaves out the hyperfine field of that order, which would split it.", "The remaining notes are on the crystal's structure and ground state.", "With spin–orbit coupling a gap in r²SCAN+U is usually too narrow, so it needn't be nearer the real one than the gap without.", "r²SCAN+U can choose the wrong magnetic order, or give one to a crystal that really has none."], "caution": "The crystal's structure or ground state is in some doubt; see the notes after the results.", "structure": {"cell": {"a": 6.392, "b": 8.6, "c": 6.57, "beta": 94.36}, "sites": [["K", "1a", 0, 0, 0], ["Li", "1b", 0, 0.5, 0], ["Pu", "2l", 0.5, 0.2589, 0.5], ["Cl", "2m", 0.2864, 0, 0.6393], ["Cl", "2n", 0.2775, 0.5, 0.6605], ["Cl", "4o", 0.2314, 0.284, 0.1686]], "relaxed_in": "r²SCAN+U (U = 1 eV on Pu)", "starting_structure": "a calculated one from the Alexandria database"}, "values": {"sites": {"K": {"Vzz_1e21_V_per_m2": -1.68, "asymmetry": 0.3, "isotope": "39K", "quadrupole_coupling_size_MHz": 2.45, "highest_NQR_line_MHz": 1.24}, "Li": {"Vzz_1e21_V_per_m2": 0.114, "asymmetry": 0.26, "isotope": "7Li", "quadrupole_coupling_size_MHz": 0.111, "highest_NQR_line_MHz": 0.056}, "Pu": {"Vzz_1e21_V_per_m2": null}, "Cl1": {"Vzz_1e21_V_per_m2": -4.06, "asymmetry": 0.78, "Vzz_axis": "at 88° to its shortest bond (to Pu)", "isotope": "35Cl", "quadrupole_coupling_size_MHz": 8.03, "highest_NQR_line_MHz": 4.4}, "Cl2": {"Vzz_1e21_V_per_m2": -6.52, "asymmetry": 0.05, "Vzz_axis": "at 89° to its shortest bond (to Pu)", "isotope": "35Cl", "quadrupole_coupling_size_MHz": 12.9, "highest_NQR_line_MHz": 6.44}, "Cl3": {"Vzz_1e21_V_per_m2": 5.07, "asymmetry": 0.27, "Vzz_axis": "at 30° to its shortest bond (to Li)", "isotope": "35Cl", "quadrupole_coupling_size_MHz": 10.0, "highest_NQR_line_MHz": 5.07}}}, "ground_state": {"method": "r²SCAN+U", "program": "dft", "energy_above_hull_meV_per_atom": 68, "magnetic_order": "antiferromagnetic"}, "notes_on_the_results": {"notes": ["In 10²¹ V/m², Vzz comes out as +32.9 (asymmetry 0.78) at Pu. That isn't given as a value, since the f shell may be partly filled, and this calculation can't be relied on for which of its orbitals are filled.", "By Löwdin's projections, Cl1's p orbital along the axis of Vzz holds 1.86 electrons, and the two across it 1.79 each on average; Cl2's p orbital along the axis of Vzz holds 1.86 electrons, and the two across it 1.77 each on average; Cl3's p orbital along the axis of Vzz holds 1.79 electrons, and the two across it 1.88 each on average. These counts move charge from anions to cations, so they compare only between sites with like neighbours, and to about 0.03 electron. In our tests an imbalance of under 0.2 electron followed the gradient poorly.", "The remaining notes are on the crystal's structure and ground state.", "The ground state's moments on plutonium are the spins alone, without the orbital moments that spin–orbit coupling brings. The real moments on plutonium, and their order, may be quite different, or they may vanish.", "The electrons with a U may settle in several states, and this is the lowest that a search found in this cell."]}, "run_times": {"this_property": ["r²SCAN+U single point with electric field gradients (12 atoms, 108 k-points, spin-polarised): 48 s on 16 vCPUs (Intel Xeon).", "r²SCAN+U single point (12 atoms, 108 k-points, spin-polarised): 91 s on 16 vCPUs (Intel Xeon).", "Together these used 37 vCPU-minutes."]}}